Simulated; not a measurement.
{"material": "Ga(010) on AlN(10−10) (wurtzite structure)", "family": "metal films on covalent crystals", "design": {"metal": "Ga(010)", "substrate": "AlN(10-10)"}, "interface": "Ga(010) on AlN(10−10) (wurtzite structure)", "metal_structure": "α-gallium", "model": "A clean film on a clean face, at 0 K. It is strained to a common cell with at least six of its atoms to a layer, and never to a smaller one or a multiple of that, even where the two lattices match, so it usually meets the face at many different sites. The work of adhesion is the work to part them, or twice the metal's surface energy if that is less. The contact angle follows from it by the Young–Dupré equation.", "method": "r²SCAN+rVV10 with PAW at 450 eV, in the DFT code. The learned potential PET-MAD searched for the face's reconstruction and the film's placing, and DFT relaxed the lowest that it found, with the ceramic's lower half held and the film's outer layers rigid. There is no dipole correction. Each material's crystal and surface energy, and an insulator's band edges, were calculated once beforehand, and aren't among this design's timed runs.", "check_against_measurements": {"summary": "This method failed its check. The work of adhesion was compared with published wetting, mostly read at second hand. Nearly all is of liquid drops, whose works were divided by 0.78, the median ratio of the liquids' measured tensions to the calculated surface energies. On 27 pairs, changes were 0.65 J/m² off, where 0.45 was allowed and predicting none gives 0.61, and the values were 0.7 J/m² too high on average, perhaps because the measured faces were oxidised. Changes of metal on one crystal were 0.44 off, against 0.70, and changes of crystal 0.92, against 0.36. The angle was not scored, and the height and the barrier are unchecked. Only six of the listed crystals were compared, and no film of Sb, Bi or a compound.", "properties": {}}, "caution": "Some of these results are doubtful; see the notes after them.", "work_of_adhesion_J_per_m2": 1.86, "work_to_part_J_per_m2": 1.86, "work_to_part_before_sides_relax_J_per_m2": 2.59, "work_to_part_by_PET_MAD_J_per_m2": 1.59, "given_back_as_sides_relax_J_per_m2": {"film": 0.25, "ceramic": 0.48}, "contact_angle_degrees": 66, "metal_surface_energy_J_per_m2": 1.32, "ceramic_surface_energy_mean_of_both_faces_J_per_m2": 2.61, "first_layer_above_highest_ceramic_atom_angstrom": 2.0, "first_layer_to_nearest_ceramic_atom": {"Ga–Al": {"least_angstrom": 2.46, "mean_angstrom": 2.69, "film_atoms": 6, "film_atoms_near_the_least": 4, "near_means_within_angstrom": 0.35}, "Ga–N": {"least_angstrom": 2.01, "mean_angstrom": 2.45, "film_atoms": 6, "film_atoms_near_the_least": 4, "near_means_within_angstrom": 0.35}}, "in_the_top_angstrom_of_a_cell_of_the_bare_face": "2 N and 2 Al", "area_angstrom2": 61.7, "film_principal_strains": [0.0477, -0.0197], "angle_as_laid_between_film_shortest_in_plane_bond_and_face_shortest_repeat_degrees": 12.3, "k_mesh": [4, 3, 1], "electron_barrier_with_HSE06_edges_eV": 2.57, "ceramic_HSE06_gap_on_its_mesh_eV": 5.63, "barrier_range_over_the_middle_atoms_eV": 0.47, "barrier_definition": "The bulk's HSE06 conduction edge, lined up on the electrostatic potential at the slab's middle atoms, less the slab's r²SCAN+rVV10 Fermi level. The range is the span of those atoms' line-ups. That span is between single sites of a thin, relaxed slab, and isn't the mean's error. In 173 test designs the innermost atoms alone moved the mean by at most about 0.25 eV.", "bulk_HSE06_and_r2SCAN_edges_seconds_on_16_CPUs": 20, "crystals": ["Ga is indexed in Cmce, with a = 4.461 Å, b = 7.564 Å, c = 4.491 Å, as DFT relaxed it."], "structure_relaxed_by_PET_MAD": {"cell_angstrom": [[-6.206, 0.0, 0.0], [-3.103, -9.945, 0.0], [0.0, 0.0, 31.024]], "elements": ["Al", "Al", "Al", "Al", "N", "N", "N", "N", "Al", "Al", "Al", "Al", "N", "N", "N", "N", "Al", "Al", "Al", "Al", "N", "N", "N", "N", "Al", "Al", "Al", "Al", "N", "N", "N", "N", "Al", "Al", "Al", "Al", "N", "N", "N", "N", "Al", "Al", "Al", "Al", "N", "N", "N", "N", "Al", "Al", "Al", "Al", "N", "N", "N", "N", "Al", "Al", "Al", "Al", "N", "N", "N", "N", "Ga", "Ga", "Ga", "Ga", "Ga", "Ga", "Ga", "Ga", "Ga", "Ga", "Ga", "Ga", "Ga", "Ga", "Ga", "Ga", "Ga", "Ga", "Ga", "Ga", "Ga", "Ga", "Ga", "Ga", "Ga", "Ga", "Ga", "Ga", "Ga", "Ga", "Ga", "Ga", "Ga", "Ga", "Ga", "Ga"], "positions_angstrom": [[-3.103, -9.819, 5.695], [-6.206, -9.819, 5.695], [-6.206, -4.846, 5.695], [-3.103, -4.846, 5.695], [-6.206, -3.097, 5.5], [-3.103, -3.097, 5.5], [-6.206, -8.07, 5.5], [-3.103, -8.07, 5.5], [-4.654, -2.513, 6.265], [-1.551, -2.513, 6.265], [-4.654, -7.486, 6.265], [-7.757, -7.486, 6.265], [-4.654, -0.614, 6.333], [-1.551, -0.614, 6.333], [-4.654, -5.587, 6.333], [-7.757, -5.587, 6.333], [-7.757, -9.93, 8.169], [-4.654, -9.93, 8.169], [-4.654, -4.957, 8.169], [-1.551, -4.957, 8.169], [-4.654, -3.071, 8.143], [-1.552, -3.071, 8.143], [-4.654, -8.044, 8.143], [-7.757, -8.044, 8.143], [-6.206, -2.49, 9.022], [-3.103, -2.49, 9.022], [-6.206, -7.462, 9.022], [-3.103, -7.462, 9.022], [-6.206, -0.592, 9.022], [-3.103, -0.592, 9.022], [-6.206, -5.565, 9.022], [-3.103, -5.565, 9.022], [-6.204, 0.001, 10.809], [-3.106, 0.002, 10.809], [-6.207, -4.968, 10.833], [-3.108, -4.967, 10.834], [-6.208, -3.079, 10.828], [-3.103, -3.079, 10.827], [-6.206, -8.042, 10.838], [-3.102, -8.043, 10.834], [-4.655, -2.491, 11.692], [-1.553, -2.492, 11.696], [-4.652, -7.435, 11.684], [-7.759, -7.44, 11.688], [-4.654, -0.589, 11.715], [-1.552, -0.593, 11.701], [-4.658, -5.551, 11.778], [-7.76, -5.553, 11.764], [-4.653, 0.005, 13.491], [-1.551, 0.006, 13.462], [-4.666, -4.96, 13.597], [-7.762, -4.963, 13.566], [-4.655, -3.072, 13.498], [-1.556, -3.073, 13.519], [-4.642, -8.051, 13.504], [-7.759, -8.054, 13.515], [-6.205, -2.434, 14.359], [-3.11, -2.427, 14.373], [-6.198, -7.472, 14.315], [-3.1, -7.462, 14.331], [-6.214, -0.536, 14.364], [-3.094, -0.531, 14.378], [-6.226, -5.618, 14.482], [-3.102, -5.609, 14.47], [-6.505, -5.807, 16.476], [-3.388, -2.885, 16.766], [-9.465, -9.851, 16.256], [-6.009, -9.584, 16.187], [-9.125, -5.536, 16.458], [-5.933, -2.649, 16.777], [-4.829, -4.682, 18.001], [-1.726, -1.238, 17.945], [-7.939, -7.945, 17.53], [-4.57, -7.452, 17.669], [-7.644, -3.942, 18.068], [-7.592, -10.715, 17.966], [-4.952, -8.002, 20.317], [-8.055, -4.687, 20.317], [-4.952, -1.372, 20.317], [-7.527, -7.439, 20.317], [-4.424, -4.124, 20.317], [-10.63, -10.754, 20.317], [-3.401, -6.345, 21.742], [-6.504, -3.03, 21.742], [-6.504, -9.66, 21.742], [-5.976, -5.781, 21.742], [-2.873, -2.466, 21.742], [-9.079, -9.096, 21.742], [-6.504, -6.345, 24.099], [-3.4, -3.03, 24.099], [-9.606, -9.66, 24.099], [-5.976, -9.096, 24.099], [-9.079, -5.781, 24.099], [-5.976, -2.466, 24.099], [-4.952, -4.687, 25.524], [-1.849, -1.372, 25.524], [-8.055, -8.002, 25.524], [-4.424, -7.439, 25.524], [-7.527, -4.124, 25.524], [-7.527, -10.754, 25.524]]}, "structure_relaxed_by_DFT": {"cell_angstrom": [[-6.206, 0.0, 0.0], [-3.103, -9.945, 0.0], [0.0, 0.0, 31.024]], "elements": ["Al", "Al", "Al", "Al", "N", "N", "N", "N", "Al", "Al", "Al", "Al", "N", "N", "N", "N", "Al", "Al", "Al", "Al", "N", "N", "N", "N", "Al", "Al", "Al", "Al", "N", "N", "N", "N", "Al", "Al", "Al", "Al", "N", "N", "N", "N", "Al", "Al", "Al", "Al", "N", "N", "N", "N", "Al", "Al", "Al", "Al", "N", "N", "N", "N", "Al", "Al", "Al", "Al", "N", "N", "N", "N", "Ga", "Ga", "Ga", "Ga", "Ga", "Ga", "Ga", "Ga", "Ga", "Ga", "Ga", "Ga", "Ga", "Ga", "Ga", "Ga", "Ga", "Ga", "Ga", "Ga", "Ga", "Ga", "Ga", "Ga", "Ga", "Ga", "Ga", "Ga", "Ga", "Ga", "Ga", "Ga", "Ga", "Ga", "Ga", "Ga"], "positions_angstrom": [[-3.103, -9.819, 5.695], [-6.206, -9.819, 5.695], [-6.206, -4.846, 5.695], [-3.103, -4.846, 5.695], [-6.206, -3.097, 5.5], [-3.103, -3.097, 5.5], [-6.206, -8.07, 5.5], [-3.103, -8.07, 5.5], [-4.654, -2.513, 6.265], [-1.551, -2.513, 6.265], [-4.654, -7.486, 6.265], [-7.757, -7.486, 6.265], [-4.654, -0.614, 6.333], [-1.551, -0.614, 6.333], [-4.654, -5.587, 6.333], [-7.757, -5.587, 6.333], [-7.757, -9.93, 8.169], [-4.654, -9.93, 8.169], [-4.654, -4.957, 8.169], [-1.551, -4.957, 8.169], [-4.654, -3.071, 8.143], [-1.552, -3.071, 8.143], [-4.654, -8.044, 8.143], [-7.757, -8.044, 8.143], [-6.206, -2.49, 9.022], [-3.103, -2.49, 9.022], [-6.206, -7.462, 9.022], [-3.103, -7.462, 9.022], [-6.206, -0.592, 9.022], [-3.103, -0.592, 9.022], [-6.206, -5.565, 9.022], [-3.103, -5.565, 9.022], [-6.204, -0.006, 10.814], [-3.106, -0.005, 10.812], [-6.208, -4.975, 10.844], [-3.109, -4.975, 10.845], [-6.21, -3.085, 10.822], [-3.104, -3.086, 10.822], [-6.205, -8.047, 10.825], [-3.102, -8.049, 10.821], [-4.656, -2.509, 11.708], [-1.555, -2.511, 11.716], [-4.651, -7.447, 11.698], [-7.76, -7.453, 11.701], [-4.653, -0.606, 11.69], [-1.553, -0.61, 11.676], [-4.66, -5.559, 11.765], [-7.761, -5.561, 11.754], [-4.648, -0.012, 13.479], [-1.554, -0.01, 13.447], [-4.667, -4.995, 13.614], [-7.767, -4.997, 13.585], [-4.659, -3.103, 13.499], [-1.558, -3.102, 13.527], [-4.641, -8.065, 13.478], [-7.758, -8.072, 13.482], [-6.202, -2.453, 14.381], [-3.116, -2.444, 14.396], [-6.2, -7.526, 14.34], [-3.094, -7.527, 14.379], [-6.214, -0.567, 14.3], [-3.092, -0.563, 14.33], [-6.228, -5.66, 14.475], [-3.109, -5.654, 14.464], [-6.542, -5.827, 16.48], [-3.394, -2.858, 16.806], [-9.491, -9.724, 16.164], [-5.981, -9.518, 16.14], [-9.16, -5.461, 16.456], [-5.897, -2.488, 16.818], [-4.919, -4.606, 18.0], [-1.739, -1.157, 17.92], [-8.052, -7.819, 17.478], [-4.537, -7.27, 17.804], [-7.595, -3.859, 18.063], [-7.574, -10.496, 17.97], [-4.944, -7.973, 20.304], [-8.047, -4.658, 20.304], [-4.944, -1.343, 20.304], [-7.52, -7.409, 20.304], [-4.417, -4.094, 20.304], [-10.623, -10.724, 20.304], [-3.393, -6.316, 21.728], [-6.496, -3.0, 21.728], [-6.496, -9.631, 21.728], [-5.968, -5.752, 21.728], [-2.865, -2.437, 21.728], [-9.071, -9.067, 21.728], [-6.496, -6.316, 24.085], [-3.393, -3.0, 24.085], [-9.599, -9.631, 24.085], [-5.968, -9.067, 24.085], [-9.071, -5.752, 24.085], [-5.968, -2.437, 24.085], [-4.944, -4.658, 25.51], [-1.841, -1.343, 25.51], [-8.047, -7.973, 25.51], [-4.417, -7.409, 25.51], [-7.52, -4.094, 25.51], [-7.52, -10.724, 25.51]]}, "notes_on_the_results": {"warnings": ["Ga(010) is a costly face of α-Ga (1.32 J/m², against 0.75 for (100) by the same method), so it overstates how strongly gallium can hold."]}, "run_times": ["search of a film's placings with PET-MAD (100 atoms): 57 s on 16 vCPUs (AMD EPYC).", "r²SCAN+rVV10 relaxation of a slab, 5 runs (36 to 100 atoms): 48 to 1,039 s each on 16 vCPUs (Intel Xeon).", "r²SCAN+rVV10 levels of a slab (100 atoms): 67 s on 16 vCPUs (Intel Xeon)."]}